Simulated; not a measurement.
{"formula": "Na2HgPdF8", "space_group": "P2/m", "property": "band gap", "method": {"name": "HSE06, without phonons or spin–orbit coupling, but for the values that name the coupling", "program": "dft", "known_error": "We have no test on such crystals, and in our tests on nine compounds of Pd, Pt or Ir without moments, none an oxide, fluoride or chloride, HSE06 missed the measured gap by 0.3 eV on average, either way."}, "notes": ["If this gap lies between the filled and the empty d levels of Pd, excitations within that shell can absorb light far below it.", "The change that spin–orbit coupling makes to the gap is from HSE06 made self-consistent with it.", "Coordinates of k are in the reciprocal axes of the conventional cell."], "values": {"band_gap_eV": 3.74, "gap_type": "indirect", "valence_top_at": "zone-boundary point k = (0, 0, 0.5)", "conduction_bottom_at": "zone-boundary point k = (0, 0.5, 0.5)", "least_direct_gap_eV": 3.87, "least_direct_gap_at": "zone-boundary point k = (0, 0, 0.5)", "band_gap_with_spin_orbit_eV": 3.68, "least_direct_gap_with_spin_orbit_eV": 3.82}, "structure": {"cell": {"a": 4.926, "b": 7.209, "c": 4.905, "beta": 93.05}, "sites": [["Na", "2i", 0, 0.258, 0], ["Hg", "1g", 0.5, 0, 0.5], ["Pd", "1h", 0.5, 0.5, 0.5], ["F", "2m", 0.1913, 0, 0.2085], ["F", "2n", 0.1978, 0.5, 0.2388], ["F", "4o", 0.3339, 0.3061, 0.7011]], "relaxed_in": "r²SCAN", "starting_structure": "a calculated one from the Alexandria database"}, "ground_state": {"method": "r²SCAN", "program": "dft", "energy_above_hull_meV_per_atom": 22, "band_gap_eV": 2.21, "band_gap_with_spin_orbit_eV": 2.17, "magnetic_order": "none"}, "run_times": {"this_property": ["HSE06 single point with band energies, 2 runs (12 atoms): 12 s (24 k-points, bands at 1 k-point) and 21 s (60 k-points, bands at 10 k-points) on 16 vCPUs (Intel Xeon).", "HSE06+SOC single point with band energies (12 atoms, 24 k-points, bands at 1 k-point): 64 s on 16 vCPUs (Intel Xeon).", "Together these used 26 vCPU-minutes."]}}